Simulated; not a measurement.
{"formula": "B6P", "space_group": "R-3m", "property": "the gap, split-off energies, and Rashba and valley splittings of an insulator", "method": {"name": "a study of the band edges with spin–orbit coupling, starting from the crystal as relaxed in r²SCAN", "program": "dft", "settings": {"functional": "r2SCAN"}, "run_in": "r²SCAN with spin–orbit coupling", "as_run": ["The DFT code calculated the crystal again in r²SCAN with spin–orbit coupling, self-consistently and with no atom moved."], "in_general": "The DFT code finds the band edges self-consistently with spin–orbit coupling, on the ground state's structure. A Rashba or other linear coefficient is half the slope at which the spins' branches part, from where time reversal joins them. In r²SCAN, split-off energies lie typically 5% under the measurements in Carrier and Wei (arXiv:cond-mat/0403409). One giant Rashba splitting matches Sakano's photoemission (arXiv:1205.3005). The gaps are too narrow. The DFT code gives the levels and spins. Our own scripts take their differences and slopes, and take the crystal field out of a split-off energy by Hopfield's model."}, "notes": ["The DFT code calculated the crystal again in r²SCAN with spin–orbit coupling, self-consistently and with no atom moved.", "The crystal has an inversion, which with time reversal keeps every level twofold, so no band's spins are split."], "structure": {"cell": {"a": 5.98, "c": 11.829}, "sites": [["B", "18h", 0.1046, 0.8954, 0.3826], ["B", "18h", 0.1555, 0.8445, 0.5284], ["P", "6c", 0, 0, 0.0949]], "relaxed_in": "r²SCAN", "starting_structure": "a calculated one from the Materials Project"}, "values": {"band_gap_with_spin–orbit_coupling_in_r²SCAN_in_eV": 2.67, "split-off_energy_of_the_valence_edge_in_r²SCAN_in_eV": null, "spin_splitting_at_the_valence_edge_in_r²SCAN_in_meV": 0, "linear_coefficient_of_the_valence_edge's_spin_splitting_in_r²SCAN_in_eV_Å": 0, "share_of_Rashba's_pattern_in_the_valence_edge's_spins_in_r²SCAN_in_%": 0, "share_of_the_valence_edge's_spins_on_one_axis_in_r²SCAN_in_%": null, "overall_share_of_the_valence_edge's_spins_on_one_axis_in_r²SCAN_in_%": null, "split-off_energy_of_the_conduction_edge_in_r²SCAN_in_eV": null, "spin_splitting_at_the_conduction_edge_in_r²SCAN_in_meV": 0, "linear_coefficient_of_the_conduction_edge's_spin_splitting_in_r²SCAN_in_eV_Å": 0, "share_of_Rashba's_pattern_in_the_conduction_edge's_spins_in_r²SCAN_in_%": 0, "share_of_the_conduction_edge's_spins_on_one_axis_in_r²SCAN_in_%": null, "overall_share_of_the_conduction_edge's_spins_on_one_axis_in_r²SCAN_in_%": null, "valley_splitting_of_the_valence_edge_in_r²SCAN_in_meV": 0}, "notes_on_the_results": {"notes": ["Band gap with the coupling: 2.67 eV, indirect, from the zone-boundary point k = (0, 0, 1.5) to the zone-boundary point k = (0.5, 0, 0.5), against 2.67 eV without it. At the conduction edge's k-point the direct gap is only 70 meV wider. Here k is in the reciprocal axes of the conventional cell.", "Without the coupling, neither edge is a threefold level that lies clear of the other bands, so no split-off energy is given."]}, "run_times": {"this_calculation": ["r²SCAN+SOC single point with band energies (14 atoms, 80 k-points, with a search for the band edges over many further k-points): 9 s on 16 vCPUs (Intel Xeon)."]}}